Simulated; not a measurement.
{"formula": "Y4BS3", "space_group": "Cmmm", "property": "relaxed structure and formation energy", "method": {"name": "r²SCAN", "program": "dft", "known_error": "On compounds other than oxides and halides in our tests, it missed measured formation enthalpies by 0.06 eV per atom and volumes by 1.6% on average. Its competing phases and elements may have used any of our builds. Put on one zero, their energies agreed within 0.13 meV per atom in nine of ten, but about one magnetic run in fifty ended in another state."}, "notes": ["A learned potential took the relaxation's first steps, and DFT finished it. No distortion of lower symmetry was looked for, except any that an order of spins or orbitals brings, so the crystal may be unstable against one.", "The hull is built from a list of measured and predicted phases of these elements, in the same method. Most of those were relaxed by a learned potential and then loosely by DFT, which in a few left the potential's cell as it was.", "In our tests the cohesive energies of 22 transition metals missed by 0.4 eV per atom on average, and a compound carries its elements' errors in proportion.", "The states at the Fermi level are averaged over about 0.1 eV.", "A label such as Y1 counts that element's sites, in the structure's order.", "Our list of phases has no other structure of this formula, so none was compared."], "values": {"formation_energy_eV_per_atom": -1.882, "energy_above_hull_meV_per_atom": 9, "cohesive_energy_eV_per_atom": 5.82, "band_gap_eV": 0.0, "states_at_fermi_level_per_eV_per_atom": 0.25, "unenhanced_sommerfeld_coefficient_mJ_per_K2_per_mol_of_atoms": 0.59, "density_g_per_cm3": 4.58, "volume_Å3_per_atom": 20.97, "magnetic_order": "none", "dimensions_of_bonding": 3, "is_polar": false, "nearest_neighbours_Å": {"Y–B": 2.58, "Y–S": 2.76}, "neighbours": {"Y1": "2 B at 2.64 Å, 4 S (2 at 2.76 and 2 at 2.89 Å) and 5 Y (1 at 3.58 and 4 at 3.69 Å) [YB₂S₄ octahedron, angles 84 to 95°]", "Y2": "1 B at 2.58 Å, 5 S (4 at 2.76 and 1 at 2.93 Å) and 4 Y at 3.69 Å [YBS₅ octahedron, angles 86 to 94°]", "B": "6 Y (2 at 2.58 and 4 at 2.64 Å)", "S1": "6 Y (4 at 2.89 and 2 at 2.93 Å)", "S2": "6 Y at 2.76 Å"}, "lowest_mixture_of_other_formulas": [{"formula": "Y6BS5", "space_group": "C2/m", "share_of_atoms": 0.9, "formation_energy_eV_per_atom": -2.049, "structure_is_from": "Alexandria"}, {"formula": "YB2", "space_group": "P6/mmm", "share_of_atoms": 0.075, "formation_energy_eV_per_atom": -0.629, "structure_is_from": "the Materials Project"}, {"formula": "Y", "share_of_atoms": 0.025}], "energy_above_that_mixture_meV_per_atom": 9}, "structure": {"cell": {"a": 7.858, "b": 11.021, "c": 3.874}, "sites": [["Y", "4g", 0.2722, 0, 0], ["Y", "4j", 0, 0.2655, 0.5], ["B", "2c", 0.5, 0, 0.5], ["S", "2d", 0, 0, 0.5], ["S", "4e", 0.25, 0.25, 0]], "relaxed_in": "r²SCAN", "before_relaxation": {"source": "a calculated one from the Alexandria database", "space_group": "Cmmm", "cell": {"a": 7.863, "b": 11.032, "c": 3.879}, "sites": [["Y", "4g", 0.272, 0, 0], ["Y", "4j", 0, 0.2648, 0.5], ["B", "2c", 0.5, 0, 0.5], ["S", "2d", 0, 0, 0.5], ["S", "4e", 0.25, 0.25, 0]]}}, "notes_on_the_results": {"notes": ["Through its 4 S, Y1 shares edges with 5 Y, and corners with 10 Y (Y–S–Y 84 to 180°). Through its 5 S, Y2 shares edges with 8 Y, and corners with 9 Y (Y–S–Y 84 to 180°). That count leaves out B.", "The formation energy is relative to hcp Y (ferromagnetic in r²SCAN, unlike the real metal; the moments lower that metal by about 40 meV per Y atom), α-rhombohedral B and orthorhombic S₈.", "The relaxed crystal is itself among the listed phases, one from Alexandria.", "No lower state came from starting with parallel spins."]}, "run_times": {"relaxation_and_ground_state": ["The learned potential PET-MAD, first guess at the structure, which DFT may not use (8 atoms): 9 s on 4 vCPUs (Intel Xeon).", "r²SCAN single point, 5 runs (8 atoms): from 8 s (224 k-points, light settings) to 20 s (540 k-points) on 4 vCPUs (AMD EPYC), summing to 73 s.", "r²SCAN relaxation (8 atoms, 240 k-points, 5 steps): 6 s on 16 vCPUs (AMD EPYC).", "r²SCAN single point with band energies (8 atoms, 250 k-points, bands at 198 k-points): 12 s on 16 vCPUs (AMD EPYC).", "Together these used 10 vCPU-minutes."]}}